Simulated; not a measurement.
{"formula": "NaCaAlSi2O7", "space_group": "P2_1", "property": "Bader charges", "method": {"name": "r²SCAN, with Bader's analysis of the density", "program": "our DFT code", "known_error": "In our tests on over 100 crystals, our DFT code's and VASP's mean charges of an element differed by 0.01 e in the median, and by about 0.3 e at most, in perchlorates, where our DFT code's match a calculation with all the electrons."}, "notes": ["Sites are numbered by element in the order of the structure's list, and are given only where an element's atoms differ by 0.05 e or more.", "A Bader charge is not an oxidation state: in a salt it's usually smaller, and in an alloy it also counts how the atoms share the space.", "Our own script averages the atoms' charges, and gives any maximum of the density on a bond between two like atoms of a non-metal or metalloid to those atoms.", "The remaining notes are on the crystal's structure and ground state.", "The gap in r²SCAN is typically 20 to 30% too narrow, by our tests."], "caution": "The crystal's structure or ground state is in some doubt; see the notes after the results.", "structure": {"cell": {"a": 5.047, "b": 7.615, "c": 7.637, "beta": 91.11}, "sites": [["Na", "2a", 0.0113, 0, 0.4289], ["Ca", "2a", 0.0111, 0.3161, 0.0951], ["Al", "2a", 0.4993, 0.1609, 0.7546], ["Si", "2a", 0.4572, 0.8024, 0.6104], ["Si", "2a", 0.4473, 0.518, 0.8944], ["O", "2a", 0.2392, 0.0188, 0.0854], ["O", "2a", 0.2292, 0.3072, 0.3723], ["O", "2a", 0.2929, 0.5847, 0.0715], ["O", "2a", 0.3112, 0.982, 0.6785], ["O", "2a", 0.3105, 0.3286, 0.8505], ["O", "2a", 0.3316, 0.7558, 0.4186], ["O", "2a", 0.3279, 0.6521, 0.7427]], "relaxed_in": "r²SCAN", "starting_structure": "a calculated one from the Materials Project"}, "values": {"mean_charges_e": {"Na": 0.9, "Ca": 1.66, "Al": 2.58, "Si": 3.31, "O": -1.68}, "charges_of_unlike_sites_e": {"O1": -1.63, "O2": -1.64, "O3": -1.69, "O4": -1.7, "O5": -1.69, "O6": -1.7, "O7": -1.7}, "mean_basin_volumes_Å3": {"Na": 8.9, "Ca": 11.9, "Al": 3.5, "Si": 2.8, "O": 16.7}}, "ground_state": {"method": "r²SCAN", "program": "our DFT code", "energy_above_hull_meV_per_atom": 1, "magnetic_order": "none"}, "notes_on_the_results": {"notes": ["The remaining notes are on the crystal's structure and ground state.", "Learned potentials relaxed some other structures of this formula and put them higher, and DFT didn't calculate them, so one may still be lower."]}, "run_times": {"this_property": ["Our DFT code, r²SCAN single point with Bader charges (24 atoms, 128 k-points): 13 s on 16 vCPUs (Intel Xeon)."]}}